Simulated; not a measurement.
{"formula": "TaCoRu", "space_group": "P6_3/mmc", "property": "magnetic ground state among collinear orders", "method": {"name": "r²SCAN", "program": "dft", "known_error": "On metals of V to Ni other than oxides and halides in our tests, it told rightly whether a magnet has a net moment or is an antiferromagnet in 82 of 96, made strong magnets' net moments 14% too large on average, and gave moments to 13 of 22 that have no magnetic order. Its competing phases and elements may have used any of our builds. Put on one zero, their energies agreed within 0.13 meV per atom in nine of ten, but about one magnetic run in fifty ended in another state."}, "notes": ["The moments are spins alone, and a site's is that within a sphere whose radius is about 0.4 of its atom's shortest bond.", "The values with spin–orbit coupling rest on a further run, with no atom moved and the spins started along c. All the others leave it out.", "r²SCAN puts the magnetic metals Cr, Fe and Co too low in energy beside many of their compounds, so one that has been made can seem unstable, most of all where that element is among its competing phases.", "Plain r²SCAN's moments in the antiferromagnetic metals that we tested were about right where the measured ones are large, but 1 to 2 μB too high where those are about 2 μB or less. Plain r²SCAN also gives moments, small or large, to many metals that have no magnetic order."], "caution": "Some of these results are doubtful; see the notes after them.", "values": {"magnetic_order": "antiferromagnetic", "kind_of_order_is_decided_in_this_method": false, "net_moment_μB_per_formula_unit": 0.0, "site_moments_μB": {"Ta": [0.05, -0.05], "Co": [0.46, -0.46]}, "with_spin_orbit": {"sizes_of_spin_moments_μB": {"Co": 0.38}}, "without_it_on_the_same_k_points": {"sizes_of_spin_moments_μB": {"Co": 0.39}}, "list_of_orders": [{"order": "the ground state's order (spins opposed in all of the Co–Co pairs at 3.59 Å)", "energy_meV_per_magnetic_atom": -1.5}, {"order": "spins opposed in half of the Co–Co pairs at 3.59 Å", "energy_meV_per_magnetic_atom": -0.8}, {"order": "parallel spins (0.3 μB on Co)", "energy_meV_per_magnetic_atom": 0}, {"order": "no moments", "energy_meV_per_magnetic_atom": 2.0}]}, "structure": {"cell": {"a": 4.226, "c": 5.279}, "sites": [["Ta", "2c", "1/3", "2/3", 0.25], ["Co", "2d", "1/3", "2/3", 0.75], ["Ru", "2a", 0, 0, 0]], "relaxed_in": "r²SCAN", "starting_structure": "a calculated one from the Alexandria database"}, "ground_state": {"method": "r²SCAN", "program": "dft", "energy_above_hull_meV_per_atom": 55}, "notes_on_the_results": {"notes": ["By their coarse meshes of k-points, the list's energies can be several meV off.", "The magnetic order is undecided, since the lowest states are too close to rank with confidence. The values are for one of them. Spins are opposed in all of the Co–Co pairs at 3.59 Å and in none at 4.23 Å. The spins form alternating (001) layers, 2.6 Å apart. DFT often gives a metal weak moments that the real one lacks, so this one's may not be real.", "This is the lowest state found from seven collinear starts. The list's distances and energies, per Co, are from rougher runs with fewer k-points, on the structure relaxed from parallel spins. With the full k-points, and relaxed only where that promised a gain, this state lies 1.9 meV per Co below parallel spins. Relaxing this order promised next to no gain, so its structure is the one to which the parallel start relaxed."]}}